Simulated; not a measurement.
{"material": "amorphous SiO₂/largely crystalline HfO₂ with an oxide layer of 75% Li and 25% Ca", "family": "dipole layers between amorphous silica and largely crystalline hafnia", "design": {"dopant": "Li", "codopant": "Ca", "share": 25}, "added_cations_1e14_per_cm2": {"Ca": 1.81, "Li": 5.44}, "method": "Learned potentials made this structure. NEP89 quenched the two films, and PET-MAD relaxed them, and then, with every mass set to 25 u, melted the middle of the stack at 5000 K, held it at 3200 K for 4.5 ps, cooled it to 1400 K in 9 ps and then to 100 K, and relaxed it. r²SCAN at 500 eV (PAW, Γ point, dipole correction) then relaxed it for up to 12 steps, towards 0.12 eV/Å. Atoms tagged 0 stayed where the potentials put them, and those tagged 2 moved as one body. The undoped stacks' and crystalline oxides' values were calculated beforehand in the DFT code, with the same PAW files. A threshold shift is the vacuum step of a blank, which is the same stack with a layer of HfO₂, less this stack's.", "check_against_measurements": "This method missed its check: for six elements, differences between mean shifts were 0.32 V off, where 0.25 was allowed and predicting no change gives 0.44. That supports a large change's direction, and not its size. The other quantities are unchecked. No measured shift was compared for Ca. No measured shift was compared for Li.", "limits": "There is no silicon channel, gate metal or fixed charge, and the layer was put at the interface by hand. The potentials have no explicit long-range electrostatics. PET-MAD's energies favour large dipoles more than r²SCAN's do, so it probably exaggerates differences between layers. The slab's free faces can set its gap. The melt's height is fixed by an assumed volume for each oxide, which the added thickness mostly repeats.", "note": "This is one small glass. Its step scatters from glass to glass by 0.6 to 1.2 V, depending on the layer, so only the mean of many is a prediction. A state's shares are as the DFT code divides it among the atoms, and another division would give other shares.", "zero_of_the_shifts": "The blank only adds HfO₂ to HfO₂, which should shift nothing, yet its vacuum step lies 0.26 ± 0.05 V from that of the stack with no layer, for an unknown cause. So the zero of these shifts is unsure by about that much, and those from the blank were mostly more negative than the measured ones.", "threshold_shift_of_all_cells_V": {"mean": -0.872, "standard_error": 0.086, "cells": 127, "mean_from_the_stack_with_no_layer": -0.613}, "r2SCAN": {"vacuum_step_hafnia_less_silica_eV": -1.229, "slab_gap_eV": 4.046, "highest_filled_state_shares": {"O": 0.92, "Si": 0.0, "Hf": 0.05, "Ca": 0.0, "Li": 0.02}, "lowest_empty_state_shares": {"O": 0.39, "Si": 0.0, "Hf": 0.61, "Ca": 0.0, "Li": 0.0}, "threshold_shift_V": -0.341, "largest_force_left_eV_per_angstrom": 0.116, "dopants": {"Ca": {"effective_coordination_number": 5.4, "oxygen_bond_angstrom": 2.417, "share_of_its_oxygens_on_Si": 0.58, "share_of_its_oxygens_on_Hf": 0.58}, "Li": {"effective_coordination_number": 2.87, "oxygen_bond_angstrom": 1.941, "share_of_its_oxygens_on_Si": 0.6, "share_of_its_oxygens_on_Hf": 0.53}}, "Si_O_Si_bridges": 42, "oxygens_on_one_Si": 12, "O_O_bonds": 0}, "structure_from_the_learned_potentials": {"cell_angstrom": [10.5, 10.5, 28.0], "elements": "O Si Si O O Si Si O O Si O O O O O O Si Si O O O O O Si O O O O O Si O O Si Si Si O O O O O Si O Si O O Si O Si O O O O O O Si Si Si O Si O Si O O O O O Si Si Si O O O O O O O Hf O O Hf Hf O Hf O Hf O O Hf O O O Hf O O Hf O Hf O O Hf O O O O Hf O O O Hf Hf O O O Hf O Hf O Hf O O O Hf O Hf O Hf O O O Hf O O Hf O O Hf O Hf O O O Hf O O O Ca O Li O Li Li O O Li Ca Li Li", "tags": "0111011010010010000011001111000001011000110100110100011000110100110110001221211212112121121222211112112222122112222121112112211212111221221121221111111111111", "positions_angstrom": [[3.617, 1.126, 7.506], [10.433, 4.118, 15.283], [0.428, 9.132, 13.829], [7.882, 0.893, 10.243], [2.63, 7.328, 5.679], [7.35, 5.757, 11.706], [0.946, 2.63, 10.497], [6.095, 4.151, 5.916], [4.494, 4.995, 14.609], [1.507, 3.139, 6.302], [9.418, 0.23, 6.133], [1.93, 8.12, 10.175], [2.141, 4.634, 6.063], [0.182, 6.115, 6.125], [6.104, 2.837, 10.279], [10.441, 2.784, 5.969], [6.279, 2.517, 6.106], [1.749, 6.162, 6.455], [7.219, 9.412, 6.984], [8.988, 1.961, 8.056], [2.395, 6.24, 12.29], [10.072, 5.343, 14.159], [2.459, 2.173, 5.405], [8.832, 9.543, 7.085], [7.057, 1.772, 12.617], [4.516, 8.493, 11.179], [0.145, 6.397, 11.01], [5.314, 9.729, 13.36], [9.32, 8.074, 6.689], [2.61, 7.685, 8.774], [4.846, 8.746, 6.446], [6.202, 2.205, 7.705], [6.778, 5.261, 6.906], [9.048, 6.618, 14.13], [9.443, 6.507, 7.061], [10.478, 1.335, 10.149], [0.936, 8.526, 12.38], [1.699, 2.822, 7.897], [9.465, 6.393, 8.692], [7.808, 2.2, 5.654], [1.438, 7.226, 11.526], [6.173, 6.521, 10.859], [3.26, 8.761, 6.222], [0.218, 4.011, 9.881], [5.09, 1.649, 5.389], [9.194, 1.832, 6.431], [2.47, 1.96, 9.988], [4.508, 9.944, 11.959], [9.324, 9.931, 8.584], [8.438, 5.098, 10.7], [3.969, 6.852, 9.088], [2.619, 8.9, 7.7], [6.53, 4.688, 8.406], [0.847, 3.122, 14.477], [6.639, 1.505, 11.102], [3.077, 2.262, 8.533], [6.088, 8.315, 7.352], [6.265, 6.781, 6.862], [9.858, 5.431, 10.0], [1.392, 2.788, 11.999], [3.602, 1.123, 5.875], [5.357, 0.493, 11.012], [8.343, 5.433, 6.562], [1.749, 6.509, 8.062], [10.368, 0.109, 13.558], [9.826, 8.029, 14.337], [5.746, 3.326, 8.783], [9.161, 0.91, 9.283], [5.159, 7.501, 10.078], [5.972, 8.356, 8.984], [3.092, 10.142, 5.372], [4.138, 3.494, 8.633], [7.262, 10.104, 15.121], [0.118, 7.973, 20.604], [0.167, 9.724, 22.559], [1.687, 9.343, 14.827], [1.533, 9.723, 21.084], [6.254, 7.983, 16.976], [6.645, 2.489, 15.213], [6.782, 2.716, 21.103], [0.152, 7.804, 18.447], [5.37, 0.971, 20.614], [7.656, 2.636, 17.127], [9.293, 2.992, 18.355], [9.373, 4.467, 22.195], [4.105, 6.173, 18.125], [8.226, 9.72, 22.625], [0.174, 4.448, 18.494], [9.048, 3.344, 15.703], [7.893, 4.466, 20.816], [3.871, 9.674, 18.253], [6.782, 6.217, 21.102], [2.968, 9.721, 22.619], [8.227, 6.22, 22.624], [1.532, 2.722, 21.082], [6.146, 0.938, 17.004], [7.488, 9.741, 17.093], [6.661, 4.627, 12.573], [9.331, 6.012, 18.334], [6.785, 9.718, 21.098], [0.906, 9.756, 18.868], [3.804, 0.254, 15.762], [5.412, 2.716, 22.575], [5.366, 4.466, 20.616], [1.532, 6.223, 21.084], [2.648, 7.973, 20.8], [1.276, 2.74, 18.986], [7.896, 7.968, 20.811], [9.372, 7.969, 22.194], [5.191, 4.481, 18.508], [8.89, 8.341, 17.517], [5.367, 7.962, 20.616], [8.226, 2.716, 22.628], [9.374, 0.969, 22.193], [5.412, 6.214, 22.575], [5.03, 7.944, 18.554], [0.116, 4.471, 20.603], [4.943, 1.05, 18.562], [8.138, 6.788, 12.747], [6.463, 9.71, 18.968], [0.169, 2.722, 22.56], [5.618, 3.675, 13.935], [1.559, 7.913, 17.084], [4.115, 4.47, 22.197], [5.411, 9.718, 22.566], [2.281, 9.785, 16.738], [1.318, 6.153, 19.01], [2.65, 0.97, 20.798], [8.784, 0.764, 17.4], [4.115, 7.969, 22.197], [6.501, 6.333, 19.03], [4.106, 2.818, 18.238], [0.062, 1.19, 18.402], [2.646, 4.475, 20.801], [0.168, 6.22, 22.561], [5.464, 0.709, 14.818], [0.121, 0.976, 20.603], [4.116, 0.969, 22.195], [6.549, 2.628, 18.966], [4.404, 2.092, 13.648], [7.899, 0.968, 20.808], [7.686, 6.45, 17.294], [2.969, 2.721, 22.611], [2.969, 6.223, 22.616], [6.743, 4.548, 17.179], [1.997, 1.276, 14.066], [1.156, 0.89, 16.793], [1.327, 4.404, 12.959], [3.041, 0.056, 12.141], [6.882, 8.738, 13.869], [1.557, 9.962, 11.182], [8.011, 6.44, 15.339], [0.694, 4.772, 16.576], [3.363, 1.904, 11.729], [8.791, 1.57, 14.046], [3.66, 6.205, 13.572], [2.362, 6.176, 17.268]]}, "structure_after_r2SCAN": {"cell_angstrom": [10.5, 10.5, 28.0], "elements": "O Si Si O O Si Si O O Si O O O O O O Si Si O O O O O Si O O O O O Si O O Si Si Si O O O O O Si O Si O O Si O Si O O O O O O Si Si Si O Si O Si O O O O O Si Si Si O O O O O O O Hf O O Hf Hf O Hf O Hf O O Hf O O O Hf O O Hf O Hf O O Hf O O O O Hf O O O Hf Hf O O O Hf O Hf O Hf O O O Hf O Hf O Hf O O O Hf O O Hf O O Hf O Hf O O O Hf O O O Ca O Li O Li Li O O Li Ca Li Li", "tags": "0111011010010010000011001111000001011000110100110100011000110100110110001221211212112121121222211112112222122112222121112112211212111221221121221111111111111", "positions_angstrom": [[3.617, 1.126, 7.506], [10.01, 4.302, 15.208], [0.113, 9.317, 13.642], [7.841, 0.893, 10.24], [2.63, 7.328, 5.679], [7.271, 5.779, 11.656], [0.906, 2.655, 10.461], [6.095, 4.151, 5.916], [4.288, 5.19, 14.556], [1.507, 3.139, 6.302], [9.418, 0.23, 6.133], [1.875, 8.134, 10.148], [2.141, 4.634, 6.063], [0.182, 6.115, 6.125], [6.087, 2.84, 10.277], [10.441, 2.784, 5.969], [6.279, 2.517, 6.106], [1.749, 6.162, 6.455], [7.219, 9.412, 6.984], [8.988, 1.961, 8.056], [2.224, 6.475, 12.432], [9.718, 5.585, 14.172], [2.459, 2.173, 5.405], [8.832, 9.543, 7.085], [6.869, 1.72, 12.606], [4.476, 8.494, 11.159], [0.112, 6.358, 11.008], [5.018, 9.853, 13.326], [9.32, 8.074, 6.689], [2.61, 7.685, 8.774], [4.846, 8.746, 6.446], [6.202, 2.205, 7.705], [6.778, 5.261, 6.906], [8.721, 6.859, 14.056], [9.443, 6.507, 7.061], [10.458, 1.329, 10.152], [0.611, 8.668, 12.207], [1.699, 2.822, 7.897], [9.465, 6.393, 8.692], [7.808, 2.2, 5.654], [1.289, 7.344, 11.517], [6.076, 6.445, 10.782], [3.26, 8.761, 6.222], [0.146, 4.0, 9.827], [5.09, 1.649, 5.389], [9.194, 1.832, 6.431], [2.429, 1.985, 9.973], [4.341, 9.982, 11.852], [9.324, 9.931, 8.584], [8.389, 5.103, 10.695], [3.969, 6.852, 9.088], [2.619, 8.9, 7.7], [6.53, 4.688, 8.406], [0.322, 3.262, 14.33], [6.552, 1.473, 11.072], [3.077, 2.262, 8.533], [6.088, 8.315, 7.352], [6.265, 6.781, 6.862], [9.809, 5.423, 9.99], [1.36, 2.892, 11.957], [3.602, 1.123, 5.875], [5.268, 0.472, 10.908], [8.343, 5.433, 6.562], [1.749, 6.509, 8.062], [10.073, 0.299, 13.38], [9.492, 8.275, 14.224], [5.746, 3.326, 8.783], [9.129, 0.907, 9.288], [5.133, 7.513, 10.063], [5.972, 8.356, 8.984], [3.092, 10.142, 5.372], [4.138, 3.494, 8.633], [6.892, 10.336, 15.076], [-0.503, 8.213, 20.485], [-0.454, 9.964, 22.44], [1.368, 9.505, 14.646], [0.912, 9.962, 20.965], [5.716, 8.232, 16.845], [6.251, 2.681, 15.117], [6.161, 2.955, 20.984], [-0.387, 8.048, 18.322], [4.75, 1.21, 20.495], [7.154, 2.876, 17.055], [8.747, 3.215, 18.309], [8.752, 4.706, 22.076], [3.557, 6.405, 17.988], [7.605, 9.96, 22.505], [-0.367, 4.667, 18.37], [8.611, 3.598, 15.681], [7.272, 4.705, 20.697], [3.338, 9.909, 18.093], [6.161, 6.456, 20.983], [2.348, 9.96, 22.5], [7.606, 6.46, 22.505], [0.912, 2.961, 20.962], [5.638, 1.164, 16.893], [6.976, 9.976, 17.036], [6.634, 4.675, 12.593], [8.808, 6.215, 18.1], [6.164, 9.957, 20.979], [0.34, 9.989, 18.795], [3.34, 0.52, 15.605], [4.791, 2.956, 22.456], [4.745, 4.705, 20.497], [0.911, 6.462, 20.965], [2.027, 8.213, 20.681], [0.73, 2.956, 18.867], [7.275, 8.207, 20.692], [8.751, 8.208, 22.075], [4.641, 4.713, 18.366], [8.339, 8.573, 17.463], [4.746, 8.201, 20.496], [7.605, 2.955, 22.509], [8.753, 1.209, 22.074], [4.792, 6.454, 22.456], [4.485, 8.167, 18.421], [-0.505, 4.711, 20.484], [4.398, 1.286, 18.42], [7.96, 6.938, 12.599], [5.884, 9.952, 18.865], [-0.452, 2.962, 22.441], [5.319, 3.849, 13.798], [1.022, 8.166, 16.96], [3.494, 4.71, 22.077], [4.79, 9.958, 22.446], [1.811, 10.007, 16.56], [0.745, 6.392, 18.893], [2.029, 1.21, 20.679], [8.273, 1.007, 17.305], [3.494, 8.209, 22.077], [5.949, 6.584, 18.899], [3.571, 3.054, 18.07], [-0.457, 1.401, 18.286], [2.025, 4.714, 20.681], [-0.453, 6.46, 22.442], [5.07, 0.897, 14.708], [-0.5, 1.215, 20.483], [3.495, 1.208, 22.076], [5.975, 2.869, 18.85], [4.108, 2.263, 13.47], [7.278, 1.208, 20.689], [7.141, 6.681, 17.132], [2.348, 2.961, 22.492], [2.348, 6.463, 22.497], [6.225, 4.784, 17.066], [1.636, 1.491, 13.908], [0.616, 1.05, 16.651], [1.104, 4.549, 12.899], [2.865, 0.076, 11.944], [6.603, 8.958, 13.846], [1.371, 10.047, 10.981], [7.587, 6.782, 15.197], [0.334, 4.898, 16.495], [3.235, 1.964, 11.709], [8.497, 1.678, 14.12], [3.429, 6.521, 13.738], [1.781, 6.394, 17.169]]}, "run_times": ["melt and quench of 2 cells with the learned potential PET-MAD, 64 runs (157 atoms): 1,968 to 5,883 s each on 4 vCPUs (AMD EPYC, Intel Xeon).", "r²SCAN relaxation, 127 runs (157 atoms): 94 to 970 s each on 16 vCPUs (AMD EPYC, Intel Xeon).", "HSE06 single point, 4 runs (157 atoms): 369 to 795 s each on 16 vCPUs (AMD EPYC, Intel Xeon)."]}